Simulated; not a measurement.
{"formula": "LaNi3In2", "space_group": "P-62m", "property": "magnetic ground state among collinear orders", "method": {"name": "r²SCAN", "program": "dft", "known_error": "On metals of V to Ni other than oxides and halides in our tests, it told rightly whether a magnet has a net moment or is an antiferromagnet in 82 of 96, made strong magnets' net moments 14% too large on average, and gave moments to 13 of 22 that have no magnetic order. Its competing phases and elements may have used any of our builds. Put on one zero, their energies agreed within 0.13 meV per atom in nine of ten, but about one magnetic run in fifty ended in another state."}, "notes": ["The moments are spins alone, and a site's is that within a sphere whose radius is about 0.4 of its atom's shortest bond.", "A label such as Ni1 counts that element's sites, in the structure's order.", "Moments that are too large can reverse the polarisation's sign, as they do in iron.", "In our tests r²SCAN made most magnetic metals' net moments too large, a few by over half. A weak moment can be several times too large, and even a large one may not be real."], "caution": "Some of these results are doubtful; see the notes after them.", "values": {"magnetic_order": "ferromagnetic", "kind_of_order_is_decided_in_this_method": false, "net_moment_μB_per_formula_unit": 0.46, "magnetisation_T": 0.049, "site_moments_μB": {"Ni1": 0.23, "Ni2": 0.11}, "spin_polarisation_at_fermi_level_percent": -4, "list_of_orders": [{"order": "spins opposed in none of the Ni1–Ni1 pairs at 4.85 Å and 2/3 at 5.69 Å", "energy_meV_per_magnetic_atom": -0.4}, {"order": "parallel spins", "energy_meV_per_magnetic_atom": 0}, {"order": "spins opposed in 2/3 of the Ni1–Ni1 pairs at 4.85 Å and 2/3 at 5.69 Å", "energy_meV_per_magnetic_atom": 0.8}, {"order": "no moments", "energy_meV_per_magnetic_atom": 2.3}]}, "structure": {"cell": {"a": 9.35, "c": 4.288}, "sites": [["La", "1a", 0, 0, 0], ["La", "2d", "1/3", "2/3", 0.5], ["Ni", "3g", 0.2996, 0, 0.5], ["Ni", "6j", 0.1666, 0.3541, 0], ["In", "3f", 0.5011, 0, 0], ["In", "3g", 0.728, 0, 0.5]], "relaxed_in": "r²SCAN", "starting_structure": "a calculated one from the Materials Project"}, "ground_state": {"method": "r²SCAN", "program": "dft", "energy_above_hull_meV_per_atom": 39}, "notes_on_the_results": {"notes": ["By their coarse meshes of k-points, the list's energies can be several meV off.", "The polarisation is averaged over about 0.1 eV, and is negative since it favours the minority spin.", "The magnetic order is undecided, since the lowest states are too close to rank with confidence. One of them has opposed spins and no net moment, and the values are for another. DFT often gives a metal weak moments that the real one lacks, so this one's may not be real.", "This is the lowest state found from seven collinear starts. The list's distances and energies, per magnetic atom, are from rougher runs with fewer k-points, on the structure relaxed from parallel spins. With the full k-points, and relaxed only where that promised a gain, the best other state lies 3.2 meV per magnetic atom higher. The atoms that count as magnetic here are 1/3 of the Ni."]}}